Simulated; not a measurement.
{"formula": "Pd5CuAu2", "space_group": "I4/mmm", "property": "relaxed structure and formation energy", "method": {"name": "r²SCAN", "program": "dft", "known_error": "On alloys and other crystals with few anions or none in our tests, it missed measured formation enthalpies by 0.05 eV per atom and volumes by 1.5% on average. Its competing phases and elements may have used any of our builds. Put on one zero, their energies agreed within 0.13 meV per atom in nine of ten, but about one magnetic run in fifty ended in another state."}, "notes": ["A learned potential took the relaxation's first steps, and DFT finished it. No distortion of lower symmetry was looked for, except any that an order of spins or orbitals brings, so the crystal may be unstable against one.", "The values with spin–orbit coupling rest on a further run, with no atom moved. All the others leave it out.", "The hull is built from a list of measured and predicted phases of these elements, in the same method. Most of those were relaxed by a learned potential and then loosely by DFT, which in a few left the potential's cell as it was.", "In our tests the cohesive energies of 22 transition metals missed by 0.4 eV per atom on average, and a compound carries its elements' errors in proportion.", "The states at the Fermi level are averaged over about 0.1 eV.", "A label such as Pd1 counts that element's sites, in the structure's order.", "The formation energy is relative to fcc Pd (ferromagnetic in r²SCAN, unlike the real metal; the moments lower that metal by about 10 meV per Pd atom), fcc Cu and fcc Au.", "Our list of phases has no other structure of this formula, so none was compared."], "values": {"formation_energy_eV_per_atom": -0.078, "energy_above_hull_meV_per_atom": 8, "cohesive_energy_eV_per_atom": 3.98, "band_gap_eV": 0.0, "states_at_fermi_level_per_eV_per_atom": 0.77, "unenhanced_sommerfeld_coefficient_mJ_per_K2_per_mol_of_atoms": 1.82, "density_g_per_cm3": 13.54, "volume_Å3_per_atom": 15.16, "magnetic_order": "none", "formation_energy_with_spin_orbit_eV_per_atom": -0.086, "band_gap_with_spin_orbit_eV": 0.0, "states_at_fermi_level_with_spin_orbit_per_eV_per_atom": 0.83, "dimensions_of_bonding": 3, "is_polar": false, "nearest_neighbours_Å": {"Cu–Au": 2.75, "Pd–Au": 2.75, "Pd–Pd": 2.75}, "neighbours": {"Pd1": "4 Au at 2.75 Å and 8 Pd at 2.79 Å [cuboctahedron]", "Pd2": "6 Pd (4 at 2.75 and 2 at 2.79 Å), 2 Cu at 2.79 Å and 4 Au at 2.79 Å [cuboctahedron]", "Cu": "4 Au at 2.75 Å and 8 Pd at 2.79 Å [cuboctahedron]", "Au": "10 Pd (2 at 2.75 and 8 at 2.79 Å) and 2 Cu at 2.75 Å [cuboctahedron]"}, "shortest_distances_of_other_pairs_Å": {"Au–Au": 3.89}, "lowest_mixture_of_other_formulas": [{"formula": "Pd3Au", "space_group": "Pm-3m", "share_of_atoms": 0.5, "formation_energy_eV_per_atom": -0.055, "structure_is_from": "the Materials Project"}, {"formula": "PdAu", "space_group": "I4_1/amd", "share_of_atoms": 0.25, "formation_energy_eV_per_atom": -0.111, "structure_is_from": "our own calculations"}, {"formula": "PdCu", "space_group": "Pm-3m", "share_of_atoms": 0.25, "formation_energy_eV_per_atom": -0.124, "structure_is_from": "the Materials Project"}], "energy_above_that_mixture_meV_per_atom": 8}, "structure": {"cell": {"a": 5.506, "c": 8.004}, "sites": [["Pd", "2a", 0, 0, 0], ["Pd", "8f", 0.25, 0.25, 0.25], ["Cu", "2b", 0, 0, 0.5], ["Au", "4c", 0, 0.5, 0]], "relaxed_in": "r²SCAN", "before_relaxation": {"source": "a calculated one from the Alexandria database", "space_group": "I4/mmm", "cell": {"a": 5.602, "c": 8.019}, "sites": [["Pd", "2a", 0, 0, 0], ["Pd", "8f", 0.25, 0.25, 0.25], ["Cu", "2b", 0, 0, 0.5], ["Au", "4c", 0, 0.5, 0]]}}, "notes_on_the_results": {"notes": ["The relaxed crystal is itself among the listed phases, one from Alexandria.", "No lower state came from starting with parallel or opposed spins."]}, "run_times": {"relaxation_and_ground_state": ["The learned potential PET-MAD, first guess at the structure, which DFT may not use (8 atoms): 10 s on 4 vCPUs (AMD EPYC).", "r²SCAN single point, 11 runs: from 9 s (8 atoms, 7×7×7 k-mesh, light settings) to 56 s (16 atoms, 150 k-points, spin-polarised, light settings) on 4 vCPUs (AMD EPYC), summing to 4.0 min.", "r²SCAN single point (8 atoms, 7×7×7 k-mesh, spin-polarised, light settings): 12 s on 16 vCPUs (AMD EPYC).", "r²SCAN relaxation (8 atoms, 7×7×7 k-mesh, 6 steps): 20 s on 4 vCPUs (AMD EPYC).", "r²SCAN single point with band energies (8 atoms, 7×7×7 k-mesh, bands at 163 k-points): 29 s on 4 vCPUs (AMD EPYC).", "r²SCAN single point with density of states (8 atoms, 6×6×6 k-mesh, 12×12×12 k-mesh for the density of states): 22 s on 4 vCPUs (AMD EPYC).", "r²SCAN+SOC single point with density of states (8 atoms, 6×6×6 k-mesh, 12×12×12 k-mesh for the density of states): 19 s on 16 vCPUs (AMD EPYC).", "Together these used 30 vCPU-minutes."]}}